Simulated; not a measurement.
{"formula": "Na3Sc2(BO3)3", "space_group": "R-3c", "property": "elastic stiffness", "method": {"name": "r²SCAN, from the stresses under small strains with the atoms relaxed, at 0 K", "program": "dft", "known_error": "In our tests of r²SCAN on semiconductors and insulators without moments, the bulk modulus was typically 6% from the measured one (167 crystals), and the shear modulus 4%, mostly too high (57)."}, "notes": ["The remaining notes are on the crystal's structure and ground state.", "The gap in r²SCAN is typically 20 to 30% too narrow, by our tests."], "caution": "Some of these results are doubtful; see the notes after them.", "structure": {"cell": {"a": 8.579, "c": 20.017}, "sites": [["Na", "18e", 0.3326, 0, 0.25], ["Sc", "12c", 0, 0, 0.1726], ["B", "18e", 0.6597, 0, 0.25], ["O", "18e", 0.8207, 0, 0.25], ["O", "36f", 0.0303, 0.2204, 0.1251]], "relaxed_in": "r²SCAN", "starting_structure": "a measured one from the Crystallography Open Database"}, "values": {"bulk_modulus_GPa": null, "shear_modulus_GPa": null, "young_modulus_GPa": null, "poisson_ratio": null, "elastically_stable": null, "elastic_constants_GPa": null, "density_g_per_cm3": 2.62}, "ground_state": {"method": "r²SCAN", "program": "dft", "energy_above_hull_meV_per_atom": 4, "magnetic_order": "none"}, "notes_on_the_results": {"notes": ["A strain of about 1% moves atoms by up to 0.33 Å, too far for the stresses to be taken as linear in it, so there are no reliable elastic constants. The crystal is very soft along that motion, or unstable. Atoms of the site O2, counting that element's sites in the structure's order, move furthest, one of them roughly along [1−11], under the strain ε₃ = −1%, ε₄ = −0.8%, ε₅ = +1.3% (x along a and y in the plane of a and b).", "A linear fit to the stresses all the same gives, in GPa, C₁₁ = 37.5, C₁₂ = 155, C₁₃ = 62.4, C₃₃ = 95.3, C₄₄ = 16.6, C₁₄ = 46.5 (atoms relaxed under strains of about 1%, x along a and y in the plane of a and b). By those the crystal would be mechanically unstable, but such a fit can't show that it is. These numbers may be far off, and don't count as results."]}, "run_times": {"this_property": ["r²SCAN relaxation in a fixed cell for the elastic constants, 4 runs (34 atoms, 50 k-points): from 26 s to 41 s (both of those: 8 steps) on 16 vCPUs, summing to 2.2 min."]}}